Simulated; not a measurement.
{"formula": "BaGd2CuO5", "space_group": "Pnma", "property": "relaxed structure and ground state", "method": {"name": "r²SCAN+rVV10", "program": "dft", "in_general": "The crystal is relaxed with density functional theory in a plane-wave PAW code, using r²SCAN+rVV10, with spin. That is r²SCAN, a meta-GGA functional, with the nonlocal rVV10 term for dispersion forces. DFT starts from a learned potential's guess (PET-MAD or PET-OMat) where that lies near the starting structure, and from the starting structure too where the guess goes far. A few collinear magnetic orders are tried wherever a moment survives, and the relaxation keeps the starting symmetry unless such an order lowers it. All this is at 0 K, for perfectly ordered crystals, without zero-point energy, spin–orbit coupling or a Hubbard U."}, "structure": {"cell": {"a": 12.24, "b": 5.703, "c": 7.193}, "sites": [["Ba", "4c", 0.0944, 0.25, 0.0688], ["Gd", "4c", 0.2114, 0.25, 0.6145], ["Gd", "4c", 0.4256, 0.25, 0.8959], ["Cu", "4c", 0.3396, 0.25, 0.2844], ["O", "4c", 0.4006, 0.25, 0.5774], ["O", "8d", 0.0665, 0.5099, 0.6694], ["O", "8d", 0.2276, 0.0071, 0.3522]], "relaxed_in": "r²SCAN+rVV10", "starting_structure": "a calculated one from the Materials Project", "before_relaxation": {"space_group": "Pnma", "cell": {"a": 12.377, "b": 5.767, "c": 7.337}, "sites": [["Ba", "4c", 0.0938, 0.25, 0.0722], ["Gd", "4c", 0.2124, 0.25, 0.6149], ["Gd", "4c", 0.4259, 0.25, 0.8962], ["Cu", "4c", 0.339, 0.25, 0.2835], ["O", "4c", 0.4001, 0.25, 0.5825], ["O", "8d", 0.0673, 0.5079, 0.6662], ["O", "8d", 0.2276, 0.0059, 0.3545]]}}, "values": {"volume_Å3_per_atom": 13.95, "density_g_per_cm3": 7.88, "formation_energy_eV_per_atom": -2.98, "cohesive_energy_eV_per_atom": 6.22, "band_gap_eV": 1.54, "least_direct_gap_eV": 1.64, "magnetic_order": "antiferromagnetic", "net_spin_moment_μB_per_formula_unit": 0.0, "largest_atomic_spin_moment_μB": 6.86}, "notes_on_the_results": {"notes": ["Relaxed BaGd₂CuO₅: space group Pnma, 36 atoms in the primitive cell, 13.95 Å³ per atom, 7.88 g/cm³", "Neighbours: Ba has 11 O at 2.60 to 3.25 Å. Gd1 has 7 O at 2.33 to 2.37 Å. Gd2 has 7 O (1 at 2.31, 2 at 2.32 and 4 at 2.40 Å) and 1 Cu at 2.99 Å. Cu has 5 O (2 at 1.97, 2 at 2.01 and 1 at 2.24 Å) and 2 Gd at 2.85 and 2.99 Å [CuO₅ square pyramid]. O1 has 1 Cu at 2.24 Å, 2 Gd at 2.31 and 2.33 Å and 3 Ba (1 at 2.60 and 2 at 2.85 Å). O2 and O3 have 1 Cu at 1.97 to 2.01 Å, 3 Gd at 2.32 to 2.40 Å and 2 Ba at 2.95 to 3.25 Å. The shortest Ba–Cu distance is 3.29 Å, Gd–Gd 3.31 Å, Ba–Gd 3.57 Å and Ba–Ba 3.80 Å.", "Formation energy: −2.980 eV per atom, from bcc Ba (space group Im-3m), ferromagnetic hcp Gd (space group P6_3/mmc), fcc Cu (space group Fm-3m) and O₂ molecules.", "Magnetism: antiferromagnetic, with no net moment. Cu spins are parallel out to 5.70 Å, and opposed in all of the Cu–Cu pairs at 5.76 Å and in all at 6.14 Å. Gd spins are opposed in all of the Gd1–Gd2 pairs at 3.31 Å and in none at 3.50 Å. The moments within atomic spheres, whose radii are about 0.4 of each atom's shortest bond and so grow with it, are Gd1 ±6.86, Gd2 ±6.85, Cu ±0.62, O2 ±0.09, O3 ±0.09 μB.", "This is the lowest state found from 58 collinear starts. On the structure relaxed from parallel spins, rougher runs with fewer k-points give the states these energies in meV per Gd or Cu atom, by the share of pairs that are opposed: this order (none of Cu–Cu at 5.09 Å, all at 5.76 Å, all of Gd1–Gd2 at 3.31 Å and all of Gd2–Gd2 at 3.70 Å), −8.8; none of Cu–Cu at 5.09 Å, all at 5.76 Å, half of Gd1–Gd2 at 3.31 Å and all of Gd2–Gd2 at 3.70 Å, −8.7; none of Cu–Cu at 5.09 Å, all at 5.76 Å, none of Gd1–Gd2 at 3.31 Å and all of Gd2–Gd2 at 3.70 Å, −8.5; all of Cu–Cu at 5.09 Å, none at 5.76 Å, half of Gd1–Gd2 at 3.31 Å and all of Gd2–Gd2 at 3.70 Å, −6.8; Cu opposed to Gd, −3.8; parallel, 0. With the full k-points, and relaxed only where that promised a gain, this state lies 8.9 meV per Gd or Cu atom below parallel spins. Relaxing this order promised next to no gain, so its structure is the one to which the parallel start relaxed. In the rougher runs, another order has nearly this one's energy, and a gap in r²SCAN+rVV10 that is about 0.4 eV narrower. The list leaves out further states, from −8.3 up.", "Band gap (r²SCAN+rVV10): 1.54 eV, indirect, from the zone-boundary point k = (0.5, 0, 0.5) to a point near k = (0.5, 0.4, 0). The least direct gap is 1.64 eV, at a point near k = (0.49, 0.35, 0). Here k is in the reciprocal axes of the conventional cell."]}, "run_times": {"this_calculation": ["The learned potential PET-OMat, first guess at the structure, which DFT may not use (36 atoms): 17 s on 4 vCPUs (AMD EPYC).", "r²SCAN+rVV10 single point, 65 runs (spin-polarised): from 14 s (36 atoms, 24 k-points, light settings) to 3.7 min (36 atoms, 80 k-points) on 16 vCPUs, summing to 38 min.", "r²SCAN+rVV10 relaxation (36 atoms, 40 k-points, spin-polarised, 6 steps): 40 s on 16 vCPUs (AMD EPYC).", "r²SCAN+rVV10 single point with band energies, 3 runs (36 atoms, 80 k-points, spin-polarised): from 1.9 min (bands at 60 k-points) to 3.0 min (bands at 23 k-points) on 16 vCPUs, summing to 7.0 min.", "Together these used 12 vCPU-hours."]}}